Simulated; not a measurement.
{"formula": "Mg2Mn(PO4)2", "space_group": "P2_1/c", "property": "electronic permittivity and Born charges", "method": {"name": "HSE06 perturbation theory, with the ions held, on the structure from r²SCAN+U (U = 1.7 eV on Mn), in its magnetic order", "program": "dft", "known_error": "In our tests of HSE06 on 15 magnetic insulators, beside four in which it gave no value or didn't finish, the electronic permittivity was typically 6% from the measured one, and no crystal's mean error was much over 10%, except in two compounds of Eu, whose values were 20 and 51% too high."}, "notes": ["The indices and the reflectance, at normal incidence, hold well below the gap and above the vibrations, and the polarisability is by Clausius and Mossotti's relation. A single permittivity is a mean over directions, and the single index and the reflectance follow from the mean electronic permittivity. The principal indices are listed lowest first, and the birefringence is their spread.", "Tensors have x along a and y in the plane of a and b, and a Born tensor is that of the atom at its site's listed position, with a row for each direction of the field. An element's sites are numbered in the structure's order.", "The structure's stability wasn't tested in HSE06.", "The remaining notes are on the crystal's structure and ground state.", "In our tests on oxides of divalent Mn or Ni, the gap in r²SCAN with a U was mostly too narrow, by up to 1.8 eV.", "r²SCAN+U can choose the wrong magnetic order, or give one to a crystal that really has none."], "caution": "The crystal's structure or ground state is in some doubt; see the notes after the results.", "values": {"electronic_permittivity": 2.46, "refractive_index": 1.57, "principal_refractive_indices": [1.556, 1.57, 1.577], "birefringence": 0.021, "reflectance_below_the_gap": 0.049, "electronic_polarisability_Å3_per_formula_unit": 12.9, "electronic_permittivity_tensor": [[2.48, 0, -0.03], [0, 2.47, 0], [-0.03, 0, 2.43]], "born_charges_e": [{"site": "Mg", "mean": 2.04, "tensor": [[2.02, -0.01, -0.11], [-0.18, 2.12, -0.03], [-0.1, 0, 1.97]]}, {"site": "Mn", "mean": 2.45, "tensor": [[2.35, 0.01, 0.08], [-0.12, 2.63, -0.27], [-0.21, 0.21, 2.37]]}, {"site": "P", "mean": 3.42, "tensor": [[3.68, 0, -0.16], [-0.15, 3.19, -0.06], [0.13, -0.11, 3.37]]}, {"site": "O1", "mean": -1.66, "tensor": [[-1.39, -0.26, 0.1], [-0.4, -2.03, -0.55], [0.02, -0.56, -1.55]]}, {"site": "O2", "mean": -1.66, "tensor": [[-1.1, -0.1, 0.02], [-0.13, -1.84, -0.5], [-0.03, -0.5, -2.03]]}, {"site": "O3", "mean": -1.67, "tensor": [[-1.94, -0.26, 0.63], [-0.27, -1.41, 0.3], [0.63, 0.34, -1.65]]}, {"site": "O4", "mean": -1.7, "tensor": [[-2.46, 0.03, -0.51], [0.02, -1.35, -0.11], [-0.56, -0.15, -1.28]]}]}, "structure": {"cell": {"a": 5.095, "b": 8.413, "c": 8.977, "beta": 121.08}, "sites": [["Mg", "4e", 0.0126, 0.1406, 0.6071], ["Mn", "2a", 0, 0, 0], ["P", "4e", 0.3298, 0.6986, 0.2973], ["O", "4e", 0.1704, 0.6372, 0.7379], ["O", "4e", 0.1783, 0.5791, 0.1449], ["O", "4e", 0.2714, 0.6524, 0.4435], ["O", "4e", 0.3277, 0.2067, 0.1371]], "relaxed_in": "r²SCAN+U (U = 1.7 eV on Mn)", "starting_structure": "a calculated one from the Materials Project"}, "ground_state": {"method": "r²SCAN+U", "program": "dft", "energy_above_hull_meV_per_atom": 4, "magnetic_order": "antiferromagnetic"}, "notes_on_the_results": {"notes": ["The remaining notes are on the crystal's structure and ground state.", "In rougher runs, whose k-points may differ, another magnetic order has nearly the lowest one's energy, and a gap in r²SCAN+U that is about 0.3 eV narrower."]}, "run_times": {"this_property": ["HSE06 single point (26 atoms, 8 k-points, spin-polarised): 28 s on 16 vCPUs (AMD EPYC).", "HSE06 DFPT permittivity and Born charges with their ground state (26 atoms, 8 k-points, spin-polarised): 11 min on 16 vCPUs (AMD EPYC).", "Together these used 3.0 vCPU-hours."]}}